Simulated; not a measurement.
{"material": "amorphous SiO₂/largely crystalline HfO₂ with an oxide layer of 50% Sr and 50% Ta", "family": "dipole layers between amorphous silica and largely crystalline hafnia", "design": {"dopant": "Ta", "codopant": "Sr", "share": 50}, "added_cations_1e14_per_cm2": {"Sr": 3.63, "Ta": 3.63}, "method": "Learned potentials made this structure. NEP89 quenched the two films, and PET-MAD relaxed them, and then, with every mass set to 25 u, melted the middle of the stack at 5000 K, held it at 3200 K for 4.5 ps, cooled it to 1400 K in 9 ps and then to 100 K, and relaxed it. r²SCAN at 500 eV (PAW, Γ point, dipole correction) then relaxed it for up to 12 steps, towards 0.12 eV/Å. Atoms tagged 0 stayed where the potentials put them, and those tagged 2 moved as one body. The undoped stacks' and crystalline oxides' values were calculated beforehand in the DFT code, with the same PAW files. A threshold shift is the vacuum step of a blank, which is the same stack with a layer of HfO₂, less this stack's.", "check_against_measurements": "This method missed its check: for six elements, differences between mean shifts were 0.32 V off, where 0.25 was allowed and predicting no change gives 0.44. That supports a large change's direction, and not its size. The other quantities are unchecked. Measured with Sr alone, in other stacks: the most negative of five caps of unknown dose (Kirsch et al., Applied Physics Letters, 2008), whose shifts were 0.25 to 0.6 V in size (Sivasubramani et al., VLSI Symposium 2007).", "limits": "There is no silicon channel, gate metal or fixed charge, and the layer was put at the interface by hand. The potentials have no explicit long-range electrostatics. PET-MAD's energies favour large dipoles more than r²SCAN's do, so it probably exaggerates differences between layers. The slab's free faces can set its gap. The melt's height is fixed by an assumed volume for each oxide, which the added thickness mostly repeats.", "note": "This is one small glass. Its step scatters from glass to glass by 0.6 to 1.2 V, depending on the layer, so only the mean of many is a prediction. A state's shares are as the DFT code divides it among the atoms, and another division would give other shares.", "zero_of_the_shifts": "The blank only adds HfO₂ to HfO₂, which should shift nothing, yet its vacuum step lies 0.26 ± 0.05 V from that of the stack with no layer, for an unknown cause. So the zero of these shifts is unsure by about that much, and those from the blank were mostly more negative than the measured ones.", "threshold_shift_of_all_cells_V": {"mean": -0.627, "standard_error": 0.074, "cells": 128, "mean_from_the_stack_with_no_layer": -0.362}, "r2SCAN": {"vacuum_step_hafnia_less_silica_eV": -0.649, "slab_gap_eV": 3.948, "highest_filled_state_shares": {"O": 0.93, "Si": 0.01, "Hf": 0.05, "Sr": 0.01, "Ta": 0.0}, "lowest_empty_state_shares": {"O": 0.4, "Si": 0.0, "Hf": 0.59, "Sr": 0.0, "Ta": 0.01}, "threshold_shift_V": -0.358, "largest_force_left_eV_per_angstrom": 0.035, "dopants": {"Sr": {"effective_coordination_number": 5.15, "oxygen_bond_angstrom": 2.543, "share_of_its_oxygens_on_Si": 0.35, "share_of_its_oxygens_on_Hf": 0.4}, "Ta": {"effective_coordination_number": 4.28, "oxygen_bond_angstrom": 1.903, "share_of_its_oxygens_on_Si": 0.11, "share_of_its_oxygens_on_Hf": 0.58}}, "Si_O_Si_bridges": 46, "oxygens_on_one_Si": 4, "O_O_bonds": 0}, "structure_from_the_learned_potentials": {"cell_angstrom": [10.5, 10.5, 29.0], "elements": "O Si O Si O O O O O O Si O Si O O O O Si O Si O O O Si O O Si O O O O Si Si Si O O Si O Si O O O O O O O Si Si Si O Si O Si Si O Si O O O O Si O Si Si O O O O O O Si O O Hf O O Hf Hf Hf Hf O Hf O O Hf O Hf Hf Hf Hf O Hf O O O Hf O O Hf Hf O O O O O O O O O O O Hf Hf O O O O O Hf O Hf Hf O Hf Hf O O O Hf O O O O O O O Hf O O O O O O O Sr Ta Ta Sr O Ta O O O O O Sr O O O O Sr Ta O O O O", "tags": "0111001110100100101001000110011000001110001100011101000001111011111110112112122221121222211112211221122221221212112122212112111222211211111212111111111111111111111111", "positions_angstrom": [[3.092, 1.121, 7.41], [0.929, 9.274, 10.273], [5.382, 5.93, 9.587], [6.034, 9.172, 10.766], [2.183, 6.984, 5.619], [3.866, 6.94, 7.66], [1.94, 2.086, 9.543], [10.29, 8.282, 9.676], [2.822, 0.773, 11.765], [9.058, 6.115, 8.328], [3.302, 9.7, 11.795], [5.565, 9.463, 7.252], [1.804, 0.98, 8.376], [7.233, 5.839, 11.636], [3.583, 2.873, 5.596], [0.832, 9.074, 6.258], [9.556, 1.696, 9.798], [8.568, 6.41, 6.818], [1.749, 10.039, 9.111], [7.041, 9.083, 7.813], [3.903, 4.361, 7.893], [0.126, 7.385, 12.786], [1.005, 6.893, 7.931], [4.42, 4.039, 6.379], [9.868, 6.897, 5.928], [5.806, 7.774, 11.528], [7.22, 1.149, 11.931], [9.535, 0.22, 5.249], [8.294, 2.97, 7.879], [6.428, 1.535, 16.077], [4.565, 9.812, 10.72], [8.001, 0.454, 5.782], [0.483, 0.132, 5.984], [3.167, 1.306, 5.805], [6.786, 10.088, 5.044], [8.024, 4.979, 6.195], [3.069, 5.003, 11.469], [8.798, 1.344, 12.314], [8.189, 4.539, 11.886], [7.524, 7.674, 7.06], [7.779, 2.079, 5.604], [0.487, 0.898, 7.431], [6.871, 8.941, 9.4], [9.64, 4.936, 12.492], [7.997, 10.326, 7.311], [5.934, 3.531, 6.586], [3.774, 6.914, 6.015], [8.247, 2.617, 9.515], [2.194, 2.114, 11.151], [2.158, 8.689, 11.164], [7.532, 3.424, 6.527], [4.506, 5.546, 12.02], [3.947, 5.738, 8.766], [5.308, 9.598, 5.655], [4.627, 8.132, 5.303], [0.841, 7.464, 6.407], [4.285, 0.281, 5.237], [7.036, 1.813, 10.399], [7.034, 10.021, 11.724], [0.095, 10.282, 11.229], [10.042, 1.286, 11.295], [4.343, 5.45, 5.551], [10.368, 6.756, 9.09], [5.734, 6.207, 11.16], [8.396, 3.97, 10.374], [0.211, 5.89, 10.391], [3.111, 3.39, 11.489], [2.869, 5.6, 9.961], [0.712, 2.282, 11.836], [1.712, 0.873, 5.172], [0.286, 6.012, 12.028], [6.358, 1.394, 13.298], [3.733, 3.126, 21.949], [6.599, 1.466, 18.122], [7.82, 3.156, 18.367], [8.934, 8.372, 23.904], [9.065, 6.547, 19.855], [10.23, 3.121, 23.532], [2.319, 8.373, 22.431], [4.982, 3.121, 23.533], [6.454, 10.121, 22.142], [1.154, 1.132, 18.736], [5.517, 10.141, 17.984], [8.983, 6.62, 21.946], [8.931, 10.18, 19.797], [8.933, 1.374, 23.904], [10.23, 6.62, 23.532], [10.232, 10.12, 23.533], [7.568, 1.371, 22.428], [9.545, 6.765, 16.695], [5.301, 3.303, 17.948], [3.921, 3.175, 19.747], [7.375, 3.634, 12.905], [8.982, 10.12, 21.946], [3.685, 8.374, 23.907], [9.235, 3.055, 19.823], [2.578, 1.532, 20.239], [3.684, 4.878, 23.908], [2.318, 4.874, 22.432], [3.988, 6.59, 19.845], [0.596, 8.367, 16.445], [0.875, 4.871, 23.954], [3.684, 1.374, 23.906], [8.934, 4.873, 23.904], [1.205, 6.623, 22.143], [8.12, 8.357, 20.293], [8.984, 3.122, 21.945], [6.127, 8.37, 23.952], [0.546, 0.841, 16.775], [6.456, 3.121, 22.143], [0.313, 3.017, 18.429], [4.982, 10.12, 23.533], [1.775, 8.355, 18.237], [5.01, 8.331, 19.578], [6.126, 1.371, 23.954], [6.093, 8.536, 15.719], [1.205, 3.122, 22.144], [1.205, 10.123, 22.144], [7.569, 4.871, 22.428], [0.226, 9.729, 18.863], [2.317, 1.373, 22.432], [6.606, 4.821, 18.604], [2.714, 10.248, 18.373], [7.568, 8.372, 22.429], [4.111, 10.165, 19.785], [2.561, 4.815, 20.323], [2.818, 3.558, 18.007], [3.733, 10.122, 21.948], [4.981, 6.62, 23.532], [6.454, 6.621, 22.141], [3.734, 6.624, 21.948], [7.736, 4.909, 20.331], [8.428, 0.469, 17.91], [0.876, 8.372, 23.956], [10.251, 4.828, 20.067], [10.244, 1.292, 20.177], [1.221, 4.962, 18.63], [9.08, 10.002, 14.979], [5.114, 4.856, 20.032], [0.876, 1.371, 23.956], [7.707, 1.292, 20.249], [6.126, 4.87, 23.954], [2.564, 8.349, 20.254], [8.696, 8.488, 17.475], [4.702, 0.096, 14.97], [5.32, 8.282, 17.316], [9.677, 9.921, 16.655], [2.211, 7.289, 14.509], [8.8, 6.608, 15.016], [3.982, 3.713, 16.273], [8.644, 3.069, 15.314], [8.227, 5.96, 18.086], [3.585, 9.216, 13.285], [5.719, 4.035, 15.367], [3.358, 2.189, 15.53], [8.375, 8.229, 13.467], [5.457, 6.416, 17.944], [3.541, 8.379, 16.772], [0.442, 5.273, 16.791], [2.68, 6.488, 18.342], [0.503, 3.082, 15.691], [6.997, 2.81, 14.686], [0.244, 6.997, 18.863], [5.101, 1.46, 19.7], [3.0, 5.016, 15.494], [1.834, 5.492, 12.41]]}, "structure_after_r2SCAN": {"cell_angstrom": [10.5, 10.5, 29.0], "elements": "O Si O Si O O O O O O Si O Si O O O O Si O Si O O O Si O O Si O O O O Si Si Si O O Si O Si O O O O O O O Si Si Si O Si O Si Si O Si O O O O Si O Si Si O O O O O O Si O O Hf O O Hf Hf Hf Hf O Hf O O Hf O Hf Hf Hf Hf O Hf O O O Hf O O Hf Hf O O O O O O O O O O O Hf Hf O O O O O Hf O Hf Hf O Hf Hf O O O Hf O O O O O O O Hf O O O O O O O Sr Ta Ta Sr O Ta O O O O O Sr O O O O Sr Ta O O O O", "tags": "0111001110100100101001000110011000001110001100011101000001111011111110112112122221121222211112211221122221221212112122212112111222211211111212111111111111111111111111", "positions_angstrom": [[3.092, 1.121, 7.41], [0.864, 9.284, 10.27], [5.389, 5.946, 9.554], [5.967, 9.202, 10.676], [2.183, 6.984, 5.619], [3.866, 6.94, 7.66], [1.908, 2.126, 9.509], [10.244, 8.296, 9.635], [2.833, 0.8, 11.658], [9.058, 6.115, 8.328], [3.3, 9.732, 11.628], [5.565, 9.463, 7.252], [1.804, 0.98, 8.376], [7.292, 5.982, 11.51], [3.583, 2.873, 5.596], [0.832, 9.074, 6.258], [9.579, 1.756, 9.785], [8.568, 6.41, 6.818], [1.719, 10.056, 9.128], [7.041, 9.083, 7.813], [3.903, 4.361, 7.893], [0.046, 7.438, 12.648], [1.005, 6.893, 7.931], [4.42, 4.039, 6.379], [9.868, 6.897, 5.928], [5.745, 7.828, 11.488], [7.137, 1.237, 11.791], [9.535, 0.22, 5.249], [8.294, 2.97, 7.879], [6.416, 1.626, 15.71], [4.494, 9.794, 10.479], [8.001, 0.454, 5.782], [0.483, 0.132, 5.984], [3.167, 1.306, 5.805], [6.786, 10.088, 5.044], [8.024, 4.979, 6.195], [3.074, 5.031, 11.463], [8.707, 1.413, 12.222], [8.206, 4.642, 11.753], [7.524, 7.674, 7.06], [7.779, 2.079, 5.604], [0.487, 0.898, 7.431], [6.89, 8.903, 9.385], [9.664, 4.911, 12.408], [7.997, 10.326, 7.311], [5.934, 3.531, 6.586], [3.774, 6.914, 6.015], [8.269, 2.666, 9.482], [2.168, 2.15, 11.114], [2.109, 8.698, 11.142], [7.532, 3.424, 6.527], [4.529, 5.568, 11.984], [3.947, 5.738, 8.766], [5.308, 9.598, 5.655], [4.627, 8.132, 5.303], [0.841, 7.464, 6.407], [4.285, 0.281, 5.237], [7.016, 1.881, 10.259], [6.913, 10.113, 11.613], [0.027, 10.292, 11.213], [10.003, 1.305, 11.285], [4.343, 5.45, 5.551], [10.359, 6.765, 9.072], [5.741, 6.254, 11.117], [8.415, 4.062, 10.256], [0.234, 5.884, 10.34], [3.082, 3.419, 11.479], [2.871, 5.621, 9.954], [0.703, 2.263, 11.851], [1.712, 0.873, 5.172], [0.268, 6.042, 11.971], [6.22, 1.55, 13.077], [3.761, 3.221, 21.371], [6.625, 1.542, 17.736], [7.864, 3.237, 17.816], [8.962, 8.468, 23.325], [9.094, 6.642, 19.284], [10.259, 3.216, 22.953], [2.347, 8.469, 21.852], [5.011, 3.217, 22.955], [6.482, 10.217, 21.563], [1.174, 1.234, 18.168], [5.526, 10.228, 17.463], [9.011, 6.716, 21.367], [8.987, 10.267, 19.239], [8.961, 1.47, 23.325], [10.258, 6.716, 22.953], [10.26, 10.216, 22.954], [7.596, 1.467, 21.85], [9.56, 6.808, 16.12], [5.312, 3.323, 17.534], [3.955, 3.262, 19.224], [7.275, 3.723, 12.636], [9.011, 10.216, 21.368], [3.713, 8.47, 23.328], [9.29, 3.171, 19.248], [2.584, 1.638, 19.66], [3.712, 4.973, 23.329], [2.346, 4.97, 21.854], [4.032, 6.667, 19.275], [0.637, 8.469, 15.894], [0.903, 4.967, 23.375], [3.712, 1.47, 23.328], [8.962, 4.968, 23.326], [1.234, 6.719, 21.564], [8.158, 8.451, 19.707], [9.012, 3.217, 21.367], [6.155, 8.466, 23.373], [0.572, 0.935, 16.206], [6.484, 3.216, 21.564], [0.37, 3.126, 17.862], [5.01, 10.216, 22.954], [1.801, 8.456, 17.678], [5.056, 8.406, 19.026], [6.154, 1.466, 23.376], [6.162, 8.642, 15.181], [1.233, 3.217, 21.566], [1.233, 10.219, 21.565], [7.597, 4.967, 21.85], [0.256, 9.818, 18.297], [2.346, 1.468, 21.854], [6.644, 4.895, 18.019], [2.737, 10.365, 17.781], [7.596, 8.467, 21.85], [4.117, 10.23, 19.22], [2.595, 4.919, 19.75], [2.866, 3.709, 17.462], [3.761, 10.218, 21.37], [5.01, 6.716, 22.953], [6.482, 6.716, 21.563], [3.762, 6.72, 21.369], [7.766, 5.008, 19.75], [8.452, 0.517, 17.378], [0.904, 8.467, 23.377], [10.29, 4.936, 19.5], [10.267, 1.398, 19.603], [1.254, 5.082, 18.063], [9.079, 10.09, 14.436], [5.156, 4.959, 19.472], [0.904, 1.466, 23.377], [7.733, 1.376, 19.68], [6.154, 4.966, 23.375], [2.599, 8.478, 19.672], [8.717, 8.544, 16.852], [4.62, 0.29, 14.708], [5.391, 8.365, 16.78], [9.704, 10.008, 16.098], [2.315, 7.463, 14.172], [8.58, 6.48, 14.598], [4.069, 3.928, 15.838], [8.732, 3.054, 14.94], [8.283, 6.023, 17.525], [3.701, 9.268, 13.084], [5.943, 4.274, 15.223], [3.437, 2.485, 14.943], [8.055, 8.242, 13.256], [5.481, 6.499, 17.391], [3.614, 8.49, 16.254], [0.525, 5.372, 16.193], [2.712, 6.599, 17.782], [0.577, 3.18, 15.083], [7.039, 2.933, 14.436], [0.274, 7.094, 18.292], [5.116, 1.51, 19.254], [3.243, 5.312, 15.055], [1.822, 5.536, 12.37]]}, "run_times": ["melt and quench of 2 cells with the learned potential PET-MAD, 64 runs (166 atoms): 3,141 to 6,192 s each on 4 vCPUs (AMD EPYC).", "r²SCAN relaxation, 128 runs (166 atoms): 117 to 1,399 s each on 16 vCPUs (AMD EPYC, Intel Xeon).", "HSE06 single point, 4 runs (166 atoms): 472 to 750 s each on 16 vCPUs (AMD EPYC, Intel Xeon)."]}